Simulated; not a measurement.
{"formula": "MgNb4O10", "space_group": "P1", "property": "electric field gradients and quadrupole couplings", "method": {"name": "r²SCAN", "program": "dft", "known_error": "In our tests on 74 crystals, 83 quadrupole couplings of various elements lay typically 10% from the measured ones, and within 25% four times in five, though small ones can be far off."}, "notes": ["The gradients are for atoms at rest. Vzz is the tensor's principal value of largest size. A coupling is the size of eQVzz/h, for the isotope's tabulated quadrupole moment Q (Stone, IAEA, INDC(NDS)-0833, 2021). A site's number counts its element's sites in the structure's order."], "caution": "Some of these results are doubtful; see the notes after them.", "structure": {"cell": {"a": 5.039, "b": 5.611, "c": 6.912, "alpha": 76.69, "beta": 69.39, "gamma": 89.98}, "sites": [["Mg", "1a", 0, 0, 0], ["Nb", "1a", 0.1622, 0.4451, 0.622], ["Nb", "1a", 0.3569, 0.8457, 0.2815], ["Nb", "1a", 0.6344, 0.9206, 0.6842], ["Nb", "1a", 0.8945, 0.3805, 0.2152], ["O", "1a", 0.0092, 0.7988, 0.5482], ["O", "1a", 0.1009, 0.6856, 0.152], ["O", "1a", 0.1836, 0.1492, 0.1722], ["O", "1a", 0.3173, 0.1258, 0.7225], ["O", "1a", 0.4191, 0.6434, 0.7139], ["O", "1a", 0.5061, 0.4953, 0.3418], ["O", "1a", 0.6364, 0.0183, 0.3372], ["O", "1a", 0.6566, 0.893, 0.9549], ["O", "1a", 0.8968, 0.2857, 0.5336], ["O", "1a", 0.8963, 0.3755, 0.9439]], "relaxed_in": "r²SCAN", "starting_structure": "a calculated one from the Materials Project"}, "values": {"sites": {"Mg": {"Vzz_1e21_V_per_m2": 1.46, "asymmetry": 0.65, "isotope": "25Mg", "quadrupole_coupling_size_MHz": 7.02, "highest_NQR_line_MHz": 1.97}, "Nb1": {"Vzz_1e21_V_per_m2": 5.44, "asymmetry": 0.67, "Vzz_axis": "at 28° to its shortest bond (to O)", "isotope": "93Nb", "quadrupole_coupling_size_MHz": 42.1, "highest_NQR_line_MHz": 6.75}, "Nb2": {"Vzz_1e21_V_per_m2": 9.11, "asymmetry": 0.31, "Vzz_axis": "at 44° to its shortest bond (to O)", "isotope": "93Nb", "quadrupole_coupling_size_MHz": 70.5, "highest_NQR_line_MHz": 11.7}, "Nb3": {"Vzz_1e21_V_per_m2": 9.44, "asymmetry": 0.89, "Vzz_axis": "at 74° to its shortest bond (to O)", "isotope": "93Nb", "quadrupole_coupling_size_MHz": 73.1, "highest_NQR_line_MHz": 11.4}, "Nb4": {"Vzz_1e21_V_per_m2": -7.78, "asymmetry": 0.33, "Vzz_axis": "at 58° to its shortest bond (to O)", "isotope": "93Nb", "quadrupole_coupling_size_MHz": 60.2, "highest_NQR_line_MHz": 9.94}, "O1": {"Vzz_1e21_V_per_m2": -2.19, "asymmetry": 0.95, "isotope": "17O", "quadrupole_coupling_size_MHz": 1.36, "highest_NQR_line_MHz": 0.362}, "O2": {"Vzz_1e21_V_per_m2": -2.29, "asymmetry": 0.4, "isotope": "17O", "quadrupole_coupling_size_MHz": 1.42, "highest_NQR_line_MHz": 0.412}, "O3": {"Vzz_1e21_V_per_m2": 3.66, "asymmetry": 0.75, "isotope": "17O", "quadrupole_coupling_size_MHz": 2.26, "highest_NQR_line_MHz": 0.624}, "O4": {"Vzz_1e21_V_per_m2": 2.43, "asymmetry": 0.64, "isotope": "17O", "quadrupole_coupling_size_MHz": 1.5, "highest_NQR_line_MHz": 0.422}, "O5": {"Vzz_1e21_V_per_m2": -1.23, "asymmetry": 0.48, "isotope": "17O", "quadrupole_coupling_size_MHz": 0.762, "highest_NQR_line_MHz": 0.22}, "O6": {"Vzz_1e21_V_per_m2": -2.48, "asymmetry": 0.92, "isotope": "17O", "quadrupole_coupling_size_MHz": 1.53, "highest_NQR_line_MHz": 0.411}, "O7": {"Vzz_1e21_V_per_m2": -2.94, "asymmetry": 0.85, "isotope": "17O", "quadrupole_coupling_size_MHz": 1.82, "highest_NQR_line_MHz": 0.494}, "O8": {"Vzz_1e21_V_per_m2": -2.72, "asymmetry": 0.99, "isotope": "17O", "quadrupole_coupling_size_MHz": 1.69, "highest_NQR_line_MHz": 0.447}, "O9": {"Vzz_1e21_V_per_m2": -3.54, "asymmetry": 0.31, "isotope": "17O", "quadrupole_coupling_size_MHz": 2.19, "highest_NQR_line_MHz": 0.646}, "O10": {"Vzz_1e21_V_per_m2": 2.58, "asymmetry": 0.28, "isotope": "17O", "quadrupole_coupling_size_MHz": 1.6, "highest_NQR_line_MHz": 0.472}}}, "ground_state": {"method": "r²SCAN", "program": "dft", "energy_above_hull_meV_per_atom": 73, "magnetic_order": "none"}, "notes_on_the_results": {"notes": ["By Löwdin's projections, Nb2's d orbitals hold 3.25 electrons, and dxy + dx²−y² − (dxz + dyz)/2 − dz² is +0.38, with z along the axis of Vzz; Nb3's d orbitals hold 3.05 electrons, and dxy + dx²−y² − (dxz + dyz)/2 − dz² is +0.05, with z along the axis of Vzz; Nb4's d orbitals hold 3.05 electrons, and dxy + dx²−y² − (dxz + dyz)/2 − dz² is −0.10, with z along the axis of Vzz. These counts move charge from anions to cations, so they compare only between sites with like neighbours, and to about 0.03 electron. A positive imbalance makes Vzz more positive, but uneven p orbitals, which aren't counted, often outweigh it.", "Where the asymmetry is near 1, Vzz's sign and axis say little.", "The remaining notes are on the crystal's structure and ground state.", "Learned potentials relaxed some other structures of this formula and put them higher, and DFT didn't calculate them, so one may still be lower.", "At its size, the gap in r²SCAN is typically 20 to 40% too narrow, by our tests, and can be under half the real one."]}, "run_times": {"this_property": ["r²SCAN single point with electric field gradients (15 atoms, 240 k-points): 12 s on 16 vCPUs (AMD EPYC).", "r²SCAN single point (15 atoms, 240 k-points): 19 s on 16 vCPUs (AMD EPYC).", "Together these used 8.3 vCPU-minutes."]}}